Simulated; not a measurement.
{"formula": "KMgGaF6", "space_group": "Imma", "property": "spin–orbit splittings at the band edges", "method": {"name": "r²SCAN with spin–orbit coupling", "program": "dft", "known_error": "In our tests on 11 semiconductors with no atom heavier than tellurium, r²SCAN's split-off energies were typically 5% under the measured ones (in Carrier and Wei, arXiv:cond-mat/0403409), while its gaps are usually too narrow, and its spin splittings have had only one test against measurement (Sakano et al., arXiv:1205.3005)."}, "notes": ["The bands, and so the gap, were made self-consistent with spin–orbit coupling, with no atom moved.", "The crystal has an inversion, which with time reversal keeps every level twofold, so no band's spins are split.", "Coordinates of k are in the reciprocal axes of the conventional cell.", "The remaining notes are on the crystal's structure and ground state.", "The gap of a halide in r²SCAN is typically 25 to 35% too narrow, by our tests."], "structure": {"cell": {"a": 7.093, "b": 7.223, "c": 10.174}, "sites": [["K", "4e", 0, 0.25, 0.591], ["Mg", "4c", 0.25, 0.25, 0.25], ["Ga", "4a", 0, 0, 0], ["F", "4e", 0, 0.25, 0.3251], ["F", "4e", 0, 0.25, 0.9357], ["F", "16j", 0.1906, 0.051, 0.1214]], "relaxed_in": "r²SCAN", "starting_structure": "a calculated one from the Alexandria database"}, "values": {"r²SCAN_gap_without_the_coupling_eV": 6.54, "r²SCAN_gap_with_the_coupling_eV": 6.54, "valence_top_at": "near k = (0.58, 0.03, 0)", "conduction_bottom_at": "Γ", "valence_spin_splitting_meV": 0, "valence_spin_splitting_coefficient_α_eV_Å": 0, "conduction_spin_splitting_meV": 0, "conduction_spin_splitting_coefficient_α_eV_Å": 0}, "ground_state": {"method": "r²SCAN", "program": "dft", "energy_above_hull_meV_per_atom": 19, "magnetic_order": "none"}, "notes_on_the_results": {"notes": ["Without the coupling, neither edge is a threefold level that lies clear of the other bands, so no split-off energy is given."]}, "run_times": {"this_property": ["r²SCAN+SOC single point with band energies (18 atoms, 48 k-points, with a search for the band edges over many further k-points): 23 s on 16 vCPUs (Intel Xeon)."]}}